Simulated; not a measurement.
{"formula": "CaCu2In", "space_group": "Pnma", "property": "optical response and colour of a metal", "method": {"name": "r²SCAN", "program": "dft", "known_error": "In our tests on 21 metals, its reflectance near 633 nm missed the measured one by 4 percentage points in the median, but by 19 to 28 in copper, TiN and AuAl₂, and in an earlier test by 38 in VN."}, "notes": ["The spectrum is that of independent particles, without local fields or spin–orbit coupling. The free electrons' damping isn't calculated, but taken as 0.1 eV. The transitions between bands are smeared by 0.1 eV, and their lifetimes, which would smooth peaks and dips, are left out.", "A reflectance is a flat surface's at normal incidence, and the colour is that of its mirror reflection in daylight. They and ε are means over polarisations. The film is free-standing and has that mean ε, and the sunlight is AM1.5G. The sphere is far smaller than the wavelength, and a value for a range is a mean over photon energy.", "r²SCAN puts the filled d bands of Cu too high, so any transitions from them begin too low, in a true metal by some tenths of an eV.", "The lowest plasmon is taken as the first energy at which ε₁ rises through zero with an ε₂ under 2, or under 5 if that zero is sharp. The strongest peak of energy loss can lie far higher. Over 8 eV ε₁ often grazes zero, so the plasmon can be many eV wide, and another zero could have counted. Its energy hasn't been tested against measurement."], "caution": "The crystal's structure or ground state is in some doubt; see the notes after the results.", "structure": {"cell": {"a": 7.238, "b": 6.525, "c": 6.864}, "sites": [["Ca", "4c", 0.0078, 0.25, 0.1618], ["Cu", "8d", 0.1567, 0.0625, 0.5469], ["In", "4c", 0.3465, 0.25, 0.814]], "relaxed_in": "r²SCAN", "starting_structure": "a guess, made by putting other elements into a known structure and scaling its cell"}, "values": {"unscreened_plasma_energy_of_free_electrons_eV": 3.64, "least_unscreened_plasma_energy_over_polarisations_eV": 3.24, "polarisation_of_plasmon_and_onset": "along b", "lowest_plasmon_eV": 11.22, "interband_onset_eV": null, "reflectance_percent": {"450 nm": 59, "550 nm": 66, "633 nm": 66, "650 nm": 66}, "permittivity_at_633_nm": {"ε1": -11, "ε2": 18}, "interband_ε2": {"0.5 eV": 45, "0.75 eV": 48, "1 eV": 55, "1.25 eV": 45, "1.5 eV": 31, "2 eV": 17, "3 eV": 7.9, "5 eV": 4.9}, "plasmonic_quality_−ε1/ε2_at_633_nm": 0.62, "colour_CIELAB": {"L*": 85, "a*": -2, "b*": 5, "C*": 5}, "sunlight_absorbed_by_an_opaque_piece_percent": 34, "daylight_through_a_10_nm_film_percent": 27, "width_of_hyperbolic_range_eV": 0.0, "absorption_of_a_small_sphere_in_water_um2_per_um3": {"400 to 700 nm": 22, "700 to 1350 nm": 3.8}, "mean_interband_ε2_from_800_to_2500_nm": 46}, "ground_state": {"method": "r²SCAN", "program": "dft", "energy_above_hull_meV_per_atom": 96, "magnetic_order": "none"}, "notes_on_the_results": {"notes": ["The free electrons' plasma energy is 3.64 eV (3.4 along a, 4.2 along b and 3.2 along c). The plasmon is given for light polarised along b, where the crystal conducts best. That polarisation's ε₁ first rises through zero at 0.59 eV, but with an ε₂ of 52 that is too damped to count as a plasmon. The lowest zero that is sharp, or has little loss, is the plasmon at 11.22 eV.", "Up to 8 eV, the mean ε₂ of the transitions between bands has a local peak of 56 at 1.0 eV. For light polarised along b, the ε₂ of the transitions between bands is already over 1 at 0.3 eV, the lowest energy that is looked at, so no onset is given. A clear window, in which it stays under 1 just above the plasmon, is looked for only where the plasmon lies under 5 eV.", "At 633 nm, by axis, ε is −7.3 + 21i along a, −18 + 18i along b and −8.2 + 15i along c. Depending on the polarisation, it reflects 62% along a, 74% along b and 62% along c, a contrast of 12 points.", "The absorption of a small sphere of it in water has no strong, clear peak between 0.5 and 5 eV, but rises to 104 μm² per μm³ by 5 eV. The sphere's plasmon needs ε₁ near −3.5 and a small ε₂.", "From 0.39 eV to 0.59 eV, ε₁ is negative for one polarisation and positive for another, and that is the widest of several such stretches. But to count as hyperbolic it has to be larger in size than ε₂ in both, and no such range is 0.05 eV wide. Within that stretch it comes nearest at 0.54 eV, where ε is −1.9 + 43i along a, −7.9 + 53i along b and 8.1 + 59i along c.", "The remaining notes are on the crystal's structure and ground state.", "The crystal's relaxation moved far from the starting structure.", "Another structure of this formula, one from Alexandria in space group Pmma, lies 68 meV per atom below the crystal."]}, "run_times": {"this_property": ["r²SCAN single point with independent-particle optics (16 atoms, 200 k-points, 100-point k-mesh for the optics, 237 bands, k·p interpolation between the k-points): 67 s on 16 vCPUs (Intel Xeon)."]}}